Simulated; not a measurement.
{"series": "the step X–H + H on an anion → bare X + H₂, in a cell of charge +1 (X is the site's own atom), at the dangling bonds in a stack of SiO₂ on the polar faces of 4H-SiC (model 3)", "what_changes": "the site", "about": "These values are gathered from the members' own records, and the series may have further members that aren't given here. A pair of members is compared in the methods that have both. The methods disagree on it if two put it in opposite orders, each by more than any stated margin, and it's otherwise too close to tell if one is within that margin. Signs are counted likewise. A percentage is null where the mean size is within the margin. Agreement between methods doesn't show that they're right.", "quantities": [{"quantity": "the barrier from the start, in eV", "methods_and_checks": ["Plane-wave PAW DFT, with waves that fade out about a cutoff of 510 eV and end at 561, the one k-point (¼, ¼, ¼) and 0.01 eV of Gaussian smearing. A learned potential proposed each route, and r²SCAN and HSE06 each relaxed its ends and its elastic band, unless a member's note says otherwise. The other hybrids are single points on HSE06's path, and the other functionals on r²SCAN's. Each member has its own lowest route, so the partner atoms can differ, as well as what the series changes. A route has a start and an end. Each is this route's own local minimum, with the reactants or the products side by side, and their lowest form can lie well under it. A site alone was relaxed once from the clean stack's structure, with no search for lower forms. Against 10 measured activation energies of H₂'s reaction with dangling bonds and of the H's loss, with zero-point terms, HSE06 was 0.35 eV off on average (16% of their size). That missed our marks, but beat predicting no change between like cases. The others' mean misses were: HISS 0.36 eV (17%), r²SCAN 0.39 eV (18%). At the Si and Ge of a channel, its barriers counted from H₂ in the gas were on average 0.33 eV too low (21%), and its energies to free an H atom 0.48 eV too high (18%). Some of the measured barriers count from H₂ dissolved in the oxide, which could move that first error by 0.1 eV (6%) either way. Those are all in Si, SiGe, SiC or SiO₂, and no other material's, passivant's or step's energy was checked. For SiO₂ on the polar faces of 4H-SiC (model 3), the HSE06 barrier for holes from 4H-SiC into amorphous SiO₂, at its (0001) face, is 0.30 eV (11%) under the median of 4 laboratories' measurements, which span 1.1 eV. For SiO₂ on the polar faces of 4H-SiC (model 3), the HSE06 barrier for electrons from the valence edge of 4H-SiC into amorphous SiO₂, at its (0001) face, is 1.05 eV (18%) under one laboratory's measurement."], "members": [{"member": "a dangling bond on C, backed by three Si, at H188, 0.8 Å into the 4H-SiC from interface 2, the C face, (000-1), of 4H-SiC under SiO₂", "note": "In HSE06 the program warned that an end may lie above its minimum, which would make the barrier from it too low.", "HSE06": 2.51, "HISS": 2.63, "r²SCAN": 2.18}, {"member": "a dangling bond on Si, backed by three C, at H183, 0.6 Å into the 4H-SiC from interface 1, the Si face, (0001), of 4H-SiC under SiO₂", "note": "In r²SCAN another route's start, with the reactants placed otherwise, lies 0.17 eV under this one's, so the barrier from there is that much higher.", "HSE06": 0.8, "HISS": 0.93, "r²SCAN": 0.72}], "agreement": {"margin": 0.05, "all methods": {"on_each_member's_sign": {"agree": 2, "disagree": 0}, "on_each_pair's_order": {"agree": 1, "disagree": 0}}, "HISS against HSE06": {"on_each_member's_sign": {"agree": 2, "disagree": 0}, "on_each_pair's_order": {"agree": 1, "disagree": 0}, "mean_difference": 0.125, "mean_absolute_difference_as_percent_of_the_mean_size": 7.6, "mean_absolute_difference_in_changes_between_members_as_percent_of_their_mean_size": 0.6}, "r²SCAN against HSE06": {"on_each_member's_sign": {"agree": 2, "disagree": 0}, "on_each_pair's_order": {"agree": 1, "disagree": 0}, "mean_difference": -0.205, "mean_absolute_difference_as_percent_of_the_mean_size": 12.4, "mean_absolute_difference_in_changes_between_members_as_percent_of_their_mean_size": 14.6}}}, {"quantity": "the reverse barrier, in eV", "methods_and_checks": ["Plane-wave PAW DFT, with waves that fade out about a cutoff of 510 eV and end at 561, the one k-point (¼, ¼, ¼) and 0.01 eV of Gaussian smearing. A learned potential proposed each route, and r²SCAN and HSE06 each relaxed its ends and its elastic band, unless a member's note says otherwise. The other hybrids are single points on HSE06's path, and the other functionals on r²SCAN's. Each member has its own lowest route, so the partner atoms can differ, as well as what the series changes. A route has a start and an end. Each is this route's own local minimum, with the reactants or the products side by side, and their lowest form can lie well under it. A site alone was relaxed once from the clean stack's structure, with no search for lower forms. Against 10 measured activation energies of H₂'s reaction with dangling bonds and of the H's loss, with zero-point terms, HSE06 was 0.35 eV off on average (16% of their size). That missed our marks, but beat predicting no change between like cases. The others' mean misses were: HISS 0.36 eV (17%), r²SCAN 0.39 eV (18%). At the Si and Ge of a channel, its barriers counted from H₂ in the gas were on average 0.33 eV too low (21%), and its energies to free an H atom 0.48 eV too high (18%). Some of the measured barriers count from H₂ dissolved in the oxide, which could move that first error by 0.1 eV (6%) either way. Those are all in Si, SiGe, SiC or SiO₂, and no other material's, passivant's or step's energy was checked. For SiO₂ on the polar faces of 4H-SiC (model 3), the HSE06 barrier for holes from 4H-SiC into amorphous SiO₂, at its (0001) face, is 0.30 eV (11%) under the median of 4 laboratories' measurements, which span 1.1 eV. For SiO₂ on the polar faces of 4H-SiC (model 3), the HSE06 barrier for electrons from the valence edge of 4H-SiC into amorphous SiO₂, at its (0001) face, is 1.05 eV (18%) under one laboratory's measurement."], "members": [{"member": "a dangling bond on C, backed by three Si, at H188, 0.8 Å into the 4H-SiC from interface 2, the C face, (000-1), of 4H-SiC under SiO₂", "note": "In HSE06 the program warned that an end may lie above its minimum, which would make the barrier from it too low.", "HSE06": 0.2, "HISS": 0.15}, {"member": "a dangling bond on Si, backed by three C, at H183, 0.6 Å into the 4H-SiC from interface 1, the Si face, (0001), of 4H-SiC under SiO₂", "note": "In r²SCAN another route's start, with the reactants placed otherwise, lies 0.17 eV under this one's, so the barrier from there is that much higher.", "HSE06": 0.45, "HISS": 0.53, "r²SCAN": 0.47}], "agreement": {"margin": 0.05, "all methods": {"on_each_member's_sign": {"agree": 2, "disagree": 0}, "on_each_pair's_order": {"agree": 1, "disagree": 0}}, "HISS against HSE06": {"on_each_member's_sign": {"agree": 2, "disagree": 0}, "on_each_pair's_order": {"agree": 1, "disagree": 0}, "mean_difference": 0.015, "mean_absolute_difference_as_percent_of_the_mean_size": 20.0, "mean_absolute_difference_in_changes_between_members_as_percent_of_their_mean_size": 52.0}}}, {"quantity": "the reaction energy, in eV", "methods_and_checks": ["Plane-wave PAW DFT, with waves that fade out about a cutoff of 510 eV and end at 561, the one k-point (¼, ¼, ¼) and 0.01 eV of Gaussian smearing. A learned potential proposed each route, and r²SCAN and HSE06 each relaxed its ends and its elastic band, unless a member's note says otherwise. The other hybrids are single points on HSE06's path, and the other functionals on r²SCAN's. Each member has its own lowest route, so the partner atoms can differ, as well as what the series changes. A route has a start and an end. Each is this route's own local minimum, with the reactants or the products side by side, and their lowest form can lie well under it. A site alone was relaxed once from the clean stack's structure, with no search for lower forms. Against 10 measured activation energies of H₂'s reaction with dangling bonds and of the H's loss, with zero-point terms, HSE06 was 0.35 eV off on average (16% of their size). That missed our marks, but beat predicting no change between like cases. The others' mean misses were: HISS 0.36 eV (17%), r²SCAN 0.39 eV (18%). At the Si and Ge of a channel, its barriers counted from H₂ in the gas were on average 0.33 eV too low (21%), and its energies to free an H atom 0.48 eV too high (18%). Some of the measured barriers count from H₂ dissolved in the oxide, which could move that first error by 0.1 eV (6%) either way. Those are all in Si, SiGe, SiC or SiO₂, and no other material's, passivant's or step's energy was checked. For SiO₂ on the polar faces of 4H-SiC (model 3), the HSE06 barrier for holes from 4H-SiC into amorphous SiO₂, at its (0001) face, is 0.30 eV (11%) under the median of 4 laboratories' measurements, which span 1.1 eV. For SiO₂ on the polar faces of 4H-SiC (model 3), the HSE06 barrier for electrons from the valence edge of 4H-SiC into amorphous SiO₂, at its (0001) face, is 1.05 eV (18%) under one laboratory's measurement."], "members": [{"member": "a dangling bond on C, backed by three Si, at H188, 0.8 Å into the 4H-SiC from interface 2, the C face, (000-1), of 4H-SiC under SiO₂", "note": "In HSE06 the program warned that an end may lie above its minimum, which would make the barrier from it too low.", "HSE06": 2.3, "HISS": 2.49}, {"member": "a dangling bond on Si, backed by three C, at H183, 0.6 Å into the 4H-SiC from interface 1, the Si face, (0001), of 4H-SiC under SiO₂", "note": "In r²SCAN another route's start, with the reactants placed otherwise, lies 0.17 eV under this one's, so the barrier from there is that much higher.", "HSE06": 0.34, "HISS": 0.4, "r²SCAN": 0.25}], "agreement": {"margin": 0.05, "all methods": {"on_each_member's_sign": {"agree": 2, "disagree": 0}, "on_each_pair's_order": {"agree": 1, "disagree": 0}}, "HISS against HSE06": {"on_each_member's_sign": {"agree": 2, "disagree": 0}, "on_each_pair's_order": {"agree": 1, "disagree": 0}, "mean_difference": 0.125, "mean_absolute_difference_as_percent_of_the_mean_size": 9.5, "mean_absolute_difference_in_changes_between_members_as_percent_of_their_mean_size": 6.6}}}]}